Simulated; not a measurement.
{"formula": "Sc6Sn2P", "space_group": "P-62m", "property": "Bader charges", "method": {"name": "r²SCAN, with Bader's analysis of the density", "program": "our DFT code", "known_error": "In our tests on over 100 crystals, our DFT code's and VASP's mean charges of an element differed by 0.01 e in the median, and by about 0.3 e at most, in perchlorates, where our DFT code's match a calculation with all the electrons."}, "notes": ["Sites are numbered by element in the order of the structure's list, and are given only where an element's atoms differ by 0.05 e or more.", "A Bader charge is not an oxidation state: in a salt it's usually smaller, and in an alloy it also counts how the atoms share the space.", "Our own script averages the atoms' charges, and gives any maximum of the density on a bond between two like atoms of a non-metal or metalloid to those atoms.", "Electrons between the atoms, as in an electride, count as an atom's unless the density has a maximum there.", "The values leave out spin–orbit coupling.", "The remaining notes are on the crystal's structure and ground state.", "r²SCAN can give a metal moments that are too large, or that the real one lacks, and can choose the wrong order."], "values": {"mean_charges_e": {"Sc": 1.24, "Sn": -2.42, "P": -2.58}, "charges_of_unlike_sites_e": {"Sc1": 1.18, "Sc2": 1.29}, "mean_basin_volumes_Å3": {"Sc": 14.3, "Sn": 39.8, "P": 31.2}}, "structure": {"cell": {"a": 7.666, "c": 3.861}, "sites": [["Sc", "3f", 0.2444, 0, 0], ["Sc", "3g", 0.6054, 0, 0.5], ["Sn", "2c", "1/3", "2/3", 0], ["P", "1b", 0, 0, 0.5]], "relaxed_in": "r²SCAN", "starting_structure": "a calculated one from the Alexandria database"}, "ground_state": {"method": "r²SCAN", "program": "our DFT code", "energy_above_hull_meV_per_atom": 32, "magnetic_order": "ferromagnetic"}, "run_times": {"this_property": ["Our DFT code, r²SCAN single point with Bader charges (9 atoms, 624 k-points, spin-polarised): 2.1 min on 4 vCPUs (AMD EPYC)."]}}